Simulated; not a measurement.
{"formula": "SrAu3Si", "space_group": "I4mm", "property": "Bader charges", "method": {"name": "r²SCAN, with Bader's analysis of the density", "program": "our DFT code", "known_error": "In our tests on over 100 crystals, our DFT code's and VASP's mean charges of an element differed by 0.01 e in the median, and by about 0.3 e at most, in perchlorates, where our DFT code's match a calculation with all the electrons."}, "notes": ["Sites are numbered by element in the order of the structure's list, and are given only where an element's atoms differ by 0.05 e or more.", "A Bader charge is not an oxidation state: in a salt it's usually smaller, and in an alloy it also counts how the atoms share the space.", "Our own script averages the atoms' charges, and gives any maximum of the density on a bond between two like atoms of a non-metal or metalloid to those atoms.", "Electrons between the atoms, as in an electride, count as an atom's unless the density has a maximum there.", "The values leave out spin–orbit coupling."], "caution": "The crystal's structure or ground state is in some doubt; see the notes after the results.", "values": {"mean_charges_e": {"Sr": 1.49, "Au": -0.78, "Si": 0.85}, "charges_of_unlike_sites_e": {"Au1": -0.82, "Au2": -0.76}, "mean_basin_volumes_Å3": {"Sr": 18.3, "Au": 25.0, "Si": 13.1}}, "structure": {"cell": {"a": 4.564, "c": 10.231}, "sites": [["Sr", "2a", 0, 0, 0], ["Au", "2a", 0, 0, 0.4119], ["Au", "4b", 0, 0.5, 0.24], ["Si", "2a", 0, 0, 0.6461]], "relaxed_in": "r²SCAN", "starting_structure": "a calculated one from the Alexandria database"}, "ground_state": {"method": "r²SCAN", "program": "our DFT code", "energy_above_hull_meV_per_atom": 19, "magnetic_order": "none"}, "notes_on_the_results": {"notes": ["The remaining notes are on the crystal's structure and ground state.", "The crystal lies 19 meV per atom above another structure of this formula, one built by analogy with a form of SrAu₃Ge, in space group P4/nmm."]}, "run_times": {"this_property": ["Our DFT code, r²SCAN single point with Bader charges (5 atoms, 864 k-points): 21 s on 4 vCPUs (AMD EPYC)."]}}